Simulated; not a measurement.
{"formula": "Sc4Pt3Cu", "space_group": "Pm", "property": "optical response and colour of a metal", "method": {"name": "r²SCAN", "program": "dft", "known_error": "In our tests on 21 metals, its reflectance near 633 nm missed the measured one by 4 percentage points in the median, but by 19 to 28 in copper, TiN and AuAl₂, and in an earlier test by 38 in VN."}, "notes": ["The spectrum is that of independent particles, without local fields or spin–orbit coupling. The free electrons' damping isn't calculated, but taken as 0.1 eV. The transitions between bands are smeared by 0.1 eV, and their lifetimes, which would smooth peaks and dips, are left out.", "A reflectance is a flat surface's at normal incidence, and the colour is that of its mirror reflection in daylight. They and ε are means over polarisations. The film is free-standing and has that mean ε, and the sunlight is AM1.5G. The sphere is far smaller than the wavelength, and a value for a range is a mean over photon energy.", "The lowest plasmon is taken as the first energy at which ε₁ rises through zero with an ε₂ under 2, or under 5 if that zero is sharp. The strongest peak of energy loss can lie far higher. Over 8 eV ε₁ often grazes zero, so the plasmon can be many eV wide, and another zero could have counted. Its energy hasn't been tested against measurement."], "caution": "The crystal's structure or ground state is in some doubt; see the notes after the results.", "structure": {"cell": {"a": 5.231, "b": 4.376, "c": 6.423, "beta": 90.33}, "sites": [["Sc", "1a", 0, 0, 0], ["Sc", "1a", 0.2169, 0, 0.4894], ["Sc", "1b", 0.5022, 0.5, 0.8575], ["Sc", "1b", 0.7065, 0.5, 0.3589], ["Pt", "1a", 0.5165, 0, 0.1276], ["Pt", "1a", 0.7183, 0, 0.6446], ["Pt", "1b", 0.1891, 0.5, 0.2196], ["Cu", "1b", 0.0037, 0.5, 0.7099]], "relaxed_in": "r²SCAN", "starting_structure": "a calculated one, made by putting other elements into a structure from the Materials Project or the Crystallography Open Database and relaxing it with the learned potential PET-OMat"}, "values": {"unscreened_plasma_energy_of_free_electrons_eV": 3.37, "least_unscreened_plasma_energy_over_polarisations_eV": 2.58, "polarisation_of_plasmon_and_onset": "in the direction in which the crystal conducts best", "lowest_plasmon_eV": 12.0, "interband_onset_eV": null, "reflectance_percent": {"450 nm": 45, "550 nm": 47, "633 nm": 48, "650 nm": 47}, "permittivity_at_633_nm": {"ε1": 0.63, "ε2": 15}, "interband_ε2": {"0.5 eV": 67, "0.75 eV": 56, "1 eV": 38, "1.25 eV": 23, "1.5 eV": 15, "2 eV": 15, "3 eV": 12, "5 eV": 9.8}, "colour_CIELAB": {"L*": 74, "a*": -1, "b*": 2, "C*": 2}, "sunlight_absorbed_by_an_opaque_piece_percent": 43, "daylight_through_a_10_nm_film_percent": 31, "width_of_hyperbolic_range_eV": 0.0, "absorption_of_a_small_sphere_in_water_um2_per_um3": {"400 to 700 nm": 17, "700 to 1350 nm": 7.3}, "mean_interband_ε2_from_800_to_2500_nm": 38}, "ground_state": {"method": "r²SCAN", "program": "dft", "energy_above_hull_meV_per_atom": 19, "magnetic_order": "none"}, "notes_on_the_results": {"notes": ["The free electrons' plasma energy is 3.37 eV (4.0 along c, 3.4 along b and 2.6 along a). The plasmon is given for light polarised in the direction in which the crystal conducts best. That polarisation's ε₁ first rises through zero at 3.70 eV, but with an ε₂ of 8.5 that is too damped to count as a plasmon. The lowest zero that is sharp, or has little loss, is the plasmon at 12.00 eV.", "For light polarised in the direction in which the crystal conducts best, the ε₂ of the transitions between bands is already over 1 at 0.3 eV, the lowest energy that is looked at, so no onset is given. A clear window, in which it stays under 1 just above the plasmon, is looked for only where the plasmon lies under 5 eV.", "At 633 nm, by axis, ε is −4.4 + 19i nearly perpendicular to the ab plane, 3.0 + 16i at 7° from a and 3.3 + 10i along b. Depending on the polarisation, the reflectance runs from 38 to 58%, a contrast of 20 points.", "The absorption of a small sphere of it in water has no strong, clear peak between 0.5 and 5 eV, but rises to 51 μm² per μm³ by 5 eV. The sphere's plasmon needs ε₁ near −3.5 and a small ε₂.", "From 1.73 eV to 3.89 eV, ε₁ is negative for one polarisation and positive for another, and that is the widest of several such stretches. But to count as hyperbolic it has to be larger in size than ε₂ in both, and no such range is 0.05 eV wide. Within that stretch it comes nearest at 2.20 eV, where ε is −5.1 + 15i nearly perpendicular to the ab plane and 5.0 + 11i along b.", "The remaining notes are on the crystal's structure and ground state.", "Another structure of this formula, one from Alexandria in space group R-3m, lies 12 meV per atom below the crystal."]}, "run_times": {"this_property": ["r²SCAN single point with independent-particle optics (8 atoms, 420 k-points, 210-point k-mesh for the optics, 139 bands, k·p interpolation between the k-points): 2.4 min on 4 vCPUs (AMD EPYC)."]}}